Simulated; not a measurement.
{"formula": "SrMgGe", "space_group": "Pnma", "property": "point defect", "of": {"defect": "Ge vacancy"}, "method": {"name": "HSE06 supercell at one k-point, with the atoms held where r²SCAN left them after a search in PBEsol, and corrected for its size", "program": "VASP 6.6.1, with our DFT code for the band gap and the permittivities, our DFT code for the step to the valence-band top, and pydefect 0.10.1 for the correction", "known_error": "Seven anion vacancies' levels were 0.5 eV from measured ones on average. Any check of this hybrid's levels against measurement, here or in the notes, used r²SCAN's step from the supercell's highest filled level to the valence-band top. None was repeated with the hybrid's own step, which is used here. That step is calculated in our DFT code, and is taken to be the same in VASP."}, "notes": ["Charges from +4 to −2 were calculated, in a supercell of 48 atoms whose images lie 11.6 Å apart. There, at one mean-value k-point, away from Γ, VASP relaxed 14 defect structures with PBEsol, and then, with r²SCAN, the best at each charge that the defect held. A relaxation stops, often at its first step in the second functional, once it is predicted to gain under 4 meV more in the first or 8 meV in the second, and that gain is counted. One that runs out of steps may have up to 50 meV left. The size correction (after Kumagai and Oba) uses a static permittivity of 23 to 31 by axis, from our DFT code's perturbation theory with r²SCAN. That functional gives this crystal a direct gap of only 0.32 eV, so the permittivity is a rough one, from a coarse k-mesh that avoids the points of high symmetry.", "The remaining notes are on the crystal's structure and ground state.", "A real form can lie above another if it is made at high pressure or temperature. DFT can also misrank two forms, as r²SCAN puts rutile above anatase, and hcp Co above bcc."], "caution": "Some of these results are doubtful; see the notes after them.", "values": {"host_band_gap_eV": 0.39, "stable_charges": [2, 1, 0], "further_charges_may_be_stable": true, "transition_levels": [{"charges": "+2/+1", "above_valence_band_eV": 0.14, "below_conduction_band_eV": 0.26}, {"charges": "+1/0", "above_valence_band_eV": null, "below_conduction_band_eV": null}]}, "structure": {"cell": {"a": 7.842, "b": 4.605, "c": 8.567}, "sites": [["Sr", "4c", 0.0151, 0.25, 0.1834], ["Mg", "4c", 0.1413, 0.25, 0.5629], ["Ge", "4c", 0.2803, 0.25, 0.8914]], "relaxed_in": "r²SCAN", "starting_structure": "a calculated one from the Materials Project"}, "ground_state": {"method": "r²SCAN", "program": "our DFT code", "energy_above_hull_meV_per_atom": 11, "magnetic_order": "none"}, "notes_on_the_results": {"notes": ["VASP then ran HSE06 on four of the defect's structures and on the perfect cell, with the atoms held. Those are the states that were stable in r²SCAN or might become so, and the hybrid hasn't tested any other charge. The valence-band top is the perfect cell's highest level, moved by HSE06's own step from its k-point to the true top, and the gap of 0.4 eV is HSE06's by our DFT code. The step from the perfect cell's highest filled level to the valence-band top is 0.35 eV, by two HSE06 runs in our DFT code on r²SCAN's structures: the perfect supercell at its one k-point, and the crystal's own cell on a k-mesh. Having only one k-point shifts that level, usually downwards through the exact exchange, and counting the step from it cancels that error.", "As the Fermi level rises through the gap, the defect's charge goes from +2 to +1, then 0. (+2/+1) lies 0.14 eV above the valence-band top and 0.26 eV below the conduction-band bottom. (+1/0) isn't settled: at a charge of 0, a further electron may well be held like the one before it, but this method can't show by how much. It isn't known whether the defect can turn negative.", "Counting from the valence-band top, the study from r²SCAN's energies, in the same gap, has (+2/+1) at 0.10 eV; (+1/0) at 0.34 eV.", "At a charge of +2, its 4 nearest Mg (at first 2.80 to 3.02 Å away) move about 0.1 Å outwards, and its 5 nearest Sr (at first 3.25 to 3.33 Å away) move about 0.05 Å outwards. At a charge of +1, with one unpaired electron and 32% of the atoms' spin on two Mg and two Sr, its 4 nearest Mg (at first 2.80 to 3.02 Å away) move about 0.1 Å outwards, and its 5 nearest Sr (at first 3.25 to 3.33 Å away) move by under 0.05 Å on average.", "That near the valence-band top, and at so high a charge, (+2/+1) may not lie in the gap at all, given the error of the correction for the cell's size.", "These further numbers aren't settled. By HSE06's own states, at +2, +1, 0 and −1, (+1/0) lies 0.00 eV inside the conduction band. The energy of so spread an electron depends on the cell. At its one k-point, the perfect crystal's lowest empty level lies 0.31 eV above the conduction-band bottom, and the electron gains up to 0.11 eV by exchange with itself.", "In r²SCAN another spin lay about as low at a charge of 0. The hybrid wasn't run with that spin, so such a charge may be more stable than it seems here.", "The remaining notes are on the crystal's structure and ground state.", "The crystal lies 11 meV per atom above another structure of this formula, one built by analogy with a form of BaMgGe, in space group P4/nmm.", "In r²SCAN, a gap as narrow as this crystal's is often half the real one, or less."]}, "run_times": {"this_property": ["Our DFT code, r²SCAN single point (12 atoms, 45 k-points): 9 s on 4 vCPUs (AMD EPYC).", "Our DFT code, HSE06 single point with band energies (12 atoms, 54 k-points, bands at 4 k-points): 85 s on 16 vCPUs (AMD EPYC).", "Our DFT code, r²SCAN single point with band energies (12 atoms, 72 k-points, bands at 4 k-points): 10 s on 4 vCPUs (AMD EPYC).", "Our DFT code, r²SCAN DFPT permittivity and Born charges with their ground state (12 atoms, 45 k-points): 1.7 min on 16 vCPUs (AMD EPYC).", "Our DFT code, r²SCAN DFPT Γ-point phonons with their ground state (12 atoms, 45 k-points): 11 min on 16 vCPUs (AMD EPYC).", "pydefect, finite-size charge corrections, 18 runs: 2 to 3 s each on 4 vCPUs (Intel Xeon), summing to 42 s.", "Our DFT code, HSE06 single point of the perfect supercell for the step to the valence-band top (48 atoms, 1 k-point): 7 s on 16 vCPUs (Intel Xeon).", "Our DFT code, HSE06 single point with band edges for the step to the valence-band top (12 atoms, 72 k-points): 10 s on 16 vCPUs (Intel Xeon).", "Its runs, timed or not, include those on the perfect crystal, and the semilocal search for the defect's structures."]}}